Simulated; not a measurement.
{"series": "Core levels after adsorption of CF2 on the metals, nitrides and oxides that meet in selective deposition", "what_changes": "the surface", "about": "These values are gathered from the members' own records, and the series may have further members that aren't given here. A pair of members is compared in the methods that have both. The methods disagree on it if two put it in opposite orders, each by more than any stated margin, and it's otherwise too close to tell if one is within that margin. Signs are counted likewise. A percentage is null where the mean size is within the margin. Agreement between methods doesn't show that they're right.", "quantities": [{"quantity": "C 1s binding energy from the Fermi level, in eV", "methods_and_checks": ["Plane-wave PAW DFT in VASP 6.6.1, as the difference of total energies with and without a core hole, corrected on a surface for the hole's periodic images. Each functional takes the same structure, which r²SCAN+rVV10 in our DFT code relaxed, mostly from a learned potential's proposal. Each element's binding energies are tied to one measured line, so the functionals' agreement on their size shows little, and it's their changes between members that test them. The runs have a frozen core, and on our test molecules r²SCAN's 2p shifts of Al, Si, P and S were on average 6 to 7% larger than all-electron PySCF's, by up to 0.6 eV, and some metals' were off by as large a share or more. A small shift whose initial- and final-state parts nearly cancel can be off by a larger one. A member with unlike atoms of an element gives the sort that its note names. Unless the quantity names an element, that atom can be of another element from one member to the next, as the one that binds comes first. Outside metals each face has its own zero, its vacuum level, so a change of binding energy between faces includes that of their potentials, and spectra wouldn't show it as it stands. Members can differ in their site and coverage, and their own records have the known errors."], "members": [{"member": "bare Cu(111)", "note": "1s of C in CF2, bonded to 2 F, and to 2 Cu of the surface; its sort is unchecked against measurements", "r²SCAN": 286.33, "RPBE": 286.35, "PBEsol": 286.6}, {"member": "bare Ru(0001)", "note": "1s of C in CF2, bonded to 2 F, and to 2 Ru of the surface; its sort is unchecked against measurements", "r²SCAN": 286.51, "RPBE": 286.52, "PBEsol": 286.71}, {"member": "Ru(0001), with a quarter layer of O in hcp hollows (2×2)", "note": "1s of C in CF2, bonded to 2 F, and to 2 Ru of the surface; its sort is unchecked against measurements", "r²SCAN": 286.72, "RPBE": 286.72, "PBEsol": 286.92}, {"member": "bare Mo(110)", "note": "1s of C in CF2, bonded to 2 F, and to 3 Mo of the surface; its sort is unchecked against measurements", "r²SCAN": 286.61, "RPBE": 286.6, "PBEsol": 286.8}, {"member": "Mo(110), with half a layer of O in threefold hollows (2×1)", "note": "1s of C in CF2, bonded to 2 F, and to 2 Mo of the surface; its sort is unchecked against measurements", "r²SCAN": 286.01, "RPBE": 286.03, "PBEsol": 286.23}, {"member": "bare TiN(100)", "note": "1s of C in CF2, bonded to 2 F, and to N and Ti of the surface; its sort is unchecked against measurements", "r²SCAN": 288.11, "RPBE": 287.88, "PBEsol": 288.03}, {"member": "TiN(111), with a full layer of O in the places of the next N, and H on one O in three", "note": "1s of C in CF2, bonded to 2 F, and to O and Ti of the surface; its sort is unchecked against measurements", "r²SCAN": 288.82, "RPBE": 288.62, "PBEsol": 288.79}], "agreement": {"margin": 0.1, "all methods": {"on_each_member's_sign": {"agree": 7, "disagree": 0}, "on_each_pair's_order": {"agree": 20, "disagree": 0, "too_close_to_tell": 1}}, "RPBE against r²SCAN": {"on_each_member's_sign": {"agree": 7, "disagree": 0}, "on_each_pair's_order": {"agree": 20, "disagree": 0, "too_close_to_tell": 1}, "mean_difference": -0.0557, "mean_absolute_difference_as_percent_of_the_mean_size": 0.0, "mean_absolute_difference_in_changes_between_members_as_percent_of_their_mean_size": 9.9}, "PBEsol against r²SCAN": {"on_each_member's_sign": {"agree": 7, "disagree": 0}, "on_each_pair's_order": {"agree": 20, "disagree": 0, "too_close_to_tell": 1}, "mean_difference": 0.139, "mean_absolute_difference_as_percent_of_the_mean_size": 0.1, "mean_absolute_difference_in_changes_between_members_as_percent_of_their_mean_size": 12.8}}}, {"quantity": "shift from free CF2's C bonded to 2 F, in eV", "methods_and_checks": ["Plane-wave PAW DFT in VASP 6.6.1, as the difference of total energies with and without a core hole, corrected on a surface for the hole's periodic images. Each functional takes the same structure, which r²SCAN+rVV10 in our DFT code relaxed, mostly from a learned potential's proposal. Each element's binding energies are tied to one measured line, so the functionals' agreement on their size shows little, and it's their changes between members that test them. The runs have a frozen core, and on our test molecules r²SCAN's 2p shifts of Al, Si, P and S were on average 6 to 7% larger than all-electron PySCF's, by up to 0.6 eV, and some metals' were off by as large a share or more. A small shift whose initial- and final-state parts nearly cancel can be off by a larger one. A member with unlike atoms of an element gives the sort that its note names. Unless the quantity names an element, that atom can be of another element from one member to the next, as the one that binds comes first. Outside metals each face has its own zero, its vacuum level, so a change of binding energy between faces includes that of their potentials, and spectra wouldn't show it as it stands. Members can differ in their site and coverage, and their own records have the known errors."], "members": [{"member": "bare Cu(111)", "note": "1s of C in CF2, bonded to 2 F, and to 2 Cu of the surface; counted from free CF2's C bonded to 2 F; its sort is unchecked against measurements", "r²SCAN": -7.02, "RPBE": -6.91, "PBEsol": -6.59}, {"member": "bare Ru(0001)", "note": "1s of C in CF2, bonded to 2 F, and to 2 Ru of the surface; counted from free CF2's C bonded to 2 F; its sort is unchecked against measurements", "r²SCAN": -6.64, "RPBE": -6.49, "PBEsol": -6.23}, {"member": "Ru(0001), with a quarter layer of O in hcp hollows (2×2)", "note": "1s of C in CF2, bonded to 2 F, and to 2 Ru of the surface; counted from free CF2's C bonded to 2 F; its sort is unchecked against measurements", "r²SCAN": -6.27, "RPBE": -6.13, "PBEsol": -5.89}, {"member": "bare Mo(110)", "note": "1s of C in CF2, bonded to 2 F, and to 3 Mo of the surface; counted from free CF2's C bonded to 2 F; its sort is unchecked against measurements", "r²SCAN": -6.96, "RPBE": -6.83, "PBEsol": -6.57}, {"member": "Mo(110), with half a layer of O in threefold hollows (2×1)", "note": "1s of C in CF2, bonded to 2 F, and to 2 Mo of the surface; counted from free CF2's C bonded to 2 F; its sort is unchecked against measurements", "r²SCAN": -7.09, "RPBE": -6.94, "PBEsol": -6.73}, {"member": "bare TiN(100)", "note": "1s of C in CF2, bonded to 2 F, and to N and Ti of the surface; counted from free CF2's C bonded to 2 F; its sort is unchecked against measurements", "r²SCAN": -7.38, "RPBE": -7.37, "PBEsol": -7.18}, {"member": "TiN(111), with a full layer of O in the places of the next N, and H on one O in three", "note": "1s of C in CF2, bonded to 2 F, and to O and Ti of the surface; counted from free CF2's C bonded to 2 F; its sort is unchecked against measurements", "r²SCAN": -5.9, "RPBE": -5.9, "PBEsol": -5.76}, {"member": "hydroxylated α-Al₂O₃(0001), with 15.3 bridging OH per nm²", "note": "1s of C in CF2, bonded to 2 F, and to O of the surface; counted from free CF2's C bonded to 2 F; its sort is unchecked against measurements", "r²SCAN": -5.1, "HSE06": -5.24, "PBEsol": -5.03}, {"member": "hydroxylated monoclinic HfO₂(-111), with 2.3 terminal OH and 2.3 bridging OH per nm²", "note": "1s of C in CF2, bonded to 2 F, and to O and Hf of the surface; counted from free CF2's C bonded to 2 F; its sort is unchecked against measurements", "r²SCAN": -4.43, "HSE06": -4.58, "PBEsol": -4.38}], "agreement": {"margin": 0.1, "all methods": {"on_each_member's_sign": {"agree": 9, "disagree": 0}, "on_each_pair's_order": {"agree": 34, "disagree": 0, "too_close_to_tell": 2}}, "PBEsol against r²SCAN": {"on_each_member's_sign": {"agree": 9, "disagree": 0}, "on_each_pair's_order": {"agree": 34, "disagree": 0, "too_close_to_tell": 2}, "mean_difference": 0.27, "mean_absolute_difference_as_percent_of_the_mean_size": 4.3, "mean_absolute_difference_in_changes_between_members_as_percent_of_their_mean_size": 15.6}, "RPBE against r²SCAN": {"on_each_member's_sign": {"agree": 7, "disagree": 0}, "on_each_pair's_order": {"agree": 19, "disagree": 0, "too_close_to_tell": 2}, "mean_difference": 0.0986, "mean_absolute_difference_as_percent_of_the_mean_size": 1.5, "mean_absolute_difference_in_changes_between_members_as_percent_of_their_mean_size": 11.8}, "HSE06 against r²SCAN": {"on_each_member's_sign": {"agree": 2, "disagree": 0}, "on_each_pair's_order": {"agree": 1, "disagree": 0}, "mean_difference": -0.145, "mean_absolute_difference_as_percent_of_the_mean_size": 3.0, "mean_absolute_difference_in_changes_between_members_as_percent_of_their_mean_size": 1.5}}}, {"quantity": "F 1s binding energy from the Fermi level, in eV", "methods_and_checks": ["Plane-wave PAW DFT in VASP 6.6.1, as the difference of total energies with and without a core hole, corrected on a surface for the hole's periodic images. Each functional takes the same structure, which r²SCAN+rVV10 in our DFT code relaxed, mostly from a learned potential's proposal. Each element's binding energies are tied to one measured line, so the functionals' agreement on their size shows little, and it's their changes between members that test them. The runs have a frozen core, and on our test molecules r²SCAN's 2p shifts of Al, Si, P and S were on average 6 to 7% larger than all-electron PySCF's, by up to 0.6 eV, and some metals' were off by as large a share or more. A small shift whose initial- and final-state parts nearly cancel can be off by a larger one. A member with unlike atoms of an element gives the sort that its note names. Unless the quantity names an element, that atom can be of another element from one member to the next, as the one that binds comes first. Outside metals each face has its own zero, its vacuum level, so a change of binding energy between faces includes that of their potentials, and spectra wouldn't show it as it stands. Members can differ in their site and coverage, and their own records have the known errors."], "members": [{"member": "bare Cu(111)", "note": "1s of F in CF2, bonded to C; its sort is unchecked against measurements", "r²SCAN": 685.86, "RPBE": 685.9, "PBEsol": 685.96}, {"member": "bare Ru(0001)", "note": "1s of F in CF2, bonded to C, and to Ru of the surface; its sort is unchecked against measurements", "r²SCAN": 685.09, "RPBE": 685.07, "PBEsol": 685.14}, {"member": "Ru(0001), with a quarter layer of O in hcp hollows (2×2)", "note": "1s of F in CF2, bonded to C, and to Ru of the surface; its sort is unchecked against measurements", "r²SCAN": 685.41, "RPBE": 685.39, "PBEsol": 685.46}, {"member": "bare Mo(110)", "note": "1s of F in CF2, bonded to C, and to Mo of the surface; its sort is unchecked against measurements", "r²SCAN": 686.05, "RPBE": 686.01, "PBEsol": 686.1}, {"member": "Mo(110), with half a layer of O in threefold hollows (2×1)", "note": "1s of F in CF2, bonded to C, and to Mo of the surface; its sort is unchecked against measurements", "r²SCAN": 685.41, "RPBE": 685.39, "PBEsol": 685.48}, {"member": "bare TiN(100)", "note": "1s of F in CF2, bonded to C, and to Ti of the surface; its sort is unchecked against measurements", "r²SCAN": 686.44, "RPBE": 686.28, "PBEsol": 686.34}, {"member": "TiN(111), with a full layer of O in the places of the next N, and H on one O in three", "note": "1s of F in CF2, bonded to C; its sort is unchecked against measurements", "r²SCAN": 686.84, "RPBE": 686.74, "PBEsol": 686.83}], "agreement": {"margin": 0.1, "all methods": {"on_each_member's_sign": {"agree": 7, "disagree": 0}, "on_each_pair's_order": {"agree": 20, "disagree": 0, "too_close_to_tell": 1}}, "RPBE against r²SCAN": {"on_each_member's_sign": {"agree": 7, "disagree": 0}, "on_each_pair's_order": {"agree": 20, "disagree": 0, "too_close_to_tell": 1}, "mean_difference": -0.0457, "mean_absolute_difference_as_percent_of_the_mean_size": 0.0, "mean_absolute_difference_in_changes_between_members_as_percent_of_their_mean_size": 9.8}, "PBEsol against r²SCAN": {"on_each_member's_sign": {"agree": 7, "disagree": 0}, "on_each_pair's_order": {"agree": 20, "disagree": 0, "too_close_to_tell": 1}, "mean_difference": 0.03, "mean_absolute_difference_as_percent_of_the_mean_size": 0.0, "mean_absolute_difference_in_changes_between_members_as_percent_of_their_mean_size": 9.6}}}, {"quantity": "shift from free CF2's F bonded to C, in eV", "methods_and_checks": ["Plane-wave PAW DFT in VASP 6.6.1, as the difference of total energies with and without a core hole, corrected on a surface for the hole's periodic images. Each functional takes the same structure, which r²SCAN+rVV10 in our DFT code relaxed, mostly from a learned potential's proposal. Each element's binding energies are tied to one measured line, so the functionals' agreement on their size shows little, and it's their changes between members that test them. The runs have a frozen core, and on our test molecules r²SCAN's 2p shifts of Al, Si, P and S were on average 6 to 7% larger than all-electron PySCF's, by up to 0.6 eV, and some metals' were off by as large a share or more. A small shift whose initial- and final-state parts nearly cancel can be off by a larger one. A member with unlike atoms of an element gives the sort that its note names. Unless the quantity names an element, that atom can be of another element from one member to the next, as the one that binds comes first. Outside metals each face has its own zero, its vacuum level, so a change of binding energy between faces includes that of their potentials, and spectra wouldn't show it as it stands. Members can differ in their site and coverage, and their own records have the known errors."], "members": [{"member": "bare Cu(111)", "note": "1s of F in CF2, bonded to C; counted from free CF2's F bonded to C; its sort is unchecked against measurements", "r²SCAN": -4.78, "RPBE": -4.84, "PBEsol": -4.65}, {"member": "bare Ru(0001)", "note": "1s of F in CF2, bonded to C, and to Ru of the surface; counted from free CF2's F bonded to C; its sort is unchecked against measurements", "r²SCAN": -5.35, "RPBE": -5.41, "PBEsol": -5.21}, {"member": "Ru(0001), with a quarter layer of O in hcp hollows (2×2)", "note": "1s of F in CF2, bonded to C, and to Ru of the surface; counted from free CF2's F bonded to C; its sort is unchecked against measurements", "r²SCAN": -4.87, "RPBE": -4.94, "PBEsol": -4.77}, {"member": "bare Mo(110)", "note": "1s of F in CF2, bonded to C, and to Mo of the surface; counted from free CF2's F bonded to C; its sort is unchecked against measurements", "r²SCAN": -4.8, "RPBE": -4.89, "PBEsol": -4.69}, {"member": "Mo(110), with half a layer of O in threefold hollows (2×1)", "note": "1s of F in CF2, bonded to C, and to Mo of the surface; counted from free CF2's F bonded to C; its sort is unchecked against measurements", "r²SCAN": -4.98, "RPBE": -5.05, "PBEsol": -4.9}, {"member": "bare TiN(100)", "note": "1s of F in CF2, bonded to C, and to Ti of the surface; counted from free CF2's F bonded to C; its sort is unchecked against measurements", "r²SCAN": -6.34, "RPBE": -6.44, "PBEsol": -6.28}, {"member": "TiN(111), with a full layer of O in the places of the next N, and H on one O in three", "note": "1s of F in CF2, bonded to C; counted from free CF2's F bonded to C; its sort is unchecked against measurements", "r²SCAN": -5.17, "RPBE": -5.25, "PBEsol": -5.14}, {"member": "hydroxylated α-Al₂O₃(0001), with 15.3 bridging OH per nm²", "note": "1s of F in CF2, bonded to C; counted from free CF2's F bonded to C; its sort is unchecked against measurements", "r²SCAN": -4.87, "HSE06": -4.93, "PBEsol": -4.87}, {"member": "hydroxylated monoclinic HfO₂(-111), with 2.3 terminal OH and 2.3 bridging OH per nm²", "note": "1s of F in CF2, bonded to C, and to Hf of the surface; counted from free CF2's F bonded to C; its sort is unchecked against measurements", "r²SCAN": -4.59, "HSE06": -4.6, "PBEsol": -4.6}], "agreement": {"margin": 0.1, "all methods": {"on_each_member's_sign": {"agree": 9, "disagree": 0}, "on_each_pair's_order": {"agree": 26, "disagree": 0, "too_close_to_tell": 10}}, "PBEsol against r²SCAN": {"on_each_member's_sign": {"agree": 9, "disagree": 0}, "on_each_pair's_order": {"agree": 26, "disagree": 0, "too_close_to_tell": 10}, "mean_difference": 0.0711, "mean_absolute_difference_as_percent_of_the_mean_size": 1.4, "mean_absolute_difference_in_changes_between_members_as_percent_of_their_mean_size": 12.4}, "RPBE against r²SCAN": {"on_each_member's_sign": {"agree": 7, "disagree": 0}, "on_each_pair's_order": {"agree": 18, "disagree": 0, "too_close_to_tell": 3}, "mean_difference": -0.0757, "mean_absolute_difference_as_percent_of_the_mean_size": 1.5, "mean_absolute_difference_in_changes_between_members_as_percent_of_their_mean_size": 3.1}, "HSE06 against r²SCAN": {"on_each_member's_sign": {"agree": 2, "disagree": 0}, "on_each_pair's_order": {"agree": 1, "disagree": 0}, "mean_difference": -0.035, "mean_absolute_difference_as_percent_of_the_mean_size": 0.7, "mean_absolute_difference_in_changes_between_members_as_percent_of_their_mean_size": 17.9}}}, {"quantity": "shift from the substrate's own line, of a surface atom that the species has changed, in eV", "methods_and_checks": ["Plane-wave PAW DFT in VASP 6.6.1, as the difference of total energies with and without a core hole, corrected on a surface for the hole's periodic images. Each functional takes the same structure, which r²SCAN+rVV10 in our DFT code relaxed, mostly from a learned potential's proposal. Each element's binding energies are tied to one measured line, so the functionals' agreement on their size shows little, and it's their changes between members that test them. The runs have a frozen core, and on our test molecules r²SCAN's 2p shifts of Al, Si, P and S were on average 6 to 7% larger than all-electron PySCF's, by up to 0.6 eV, and some metals' were off by as large a share or more. A small shift whose initial- and final-state parts nearly cancel can be off by a larger one. A member with unlike atoms of an element gives the sort that its note names. Unless the quantity names an element, that atom can be of another element from one member to the next, as the one that binds comes first. Outside metals each face has its own zero, its vacuum level, so a change of binding energy between faces includes that of their potentials, and spectra wouldn't show it as it stands. Members can differ in their site and coverage, and their own records have the known errors."], "members": [{"member": "bare Cu(111)", "note": "2p3/2 of surface Cu bonded to 9 Cu, and to C of the species; its sort is unchecked against measurements", "r²SCAN": 0.16, "RPBE": 0.16, "PBEsol": 0.17}, {"member": "bare Ru(0001)", "note": "3d5/2 of surface Ru bonded to 9 Ru, and to C of the species; its sort is unchecked against measurements", "r²SCAN": -0.31, "RPBE": -0.3, "PBEsol": -0.3}, {"member": "Ru(0001), with a quarter layer of O in hcp hollows (2×2)", "note": "3d5/2 of surface Ru bonded to O and 9 Ru, and to C of the species; its sort is unchecked against measurements", "r²SCAN": 0.08, "RPBE": 0.08, "PBEsol": 0.07}, {"member": "bare Mo(110)", "note": "3d5/2 of surface Mo bonded to 10 Mo, and to C of the species; its sort is unchecked against measurements", "r²SCAN": -0.22, "RPBE": -0.24, "PBEsol": -0.25}, {"member": "Mo(110), with half a layer of O in threefold hollows (2×1)", "note": "3d5/2 of surface Mo bonded to O and 10 Mo, and to C of the species; its sort is unchecked against measurements", "r²SCAN": 0.09, "RPBE": 0.05, "PBEsol": 0.03}, {"member": "bare TiN(100)", "note": "2p3/2 of surface Ti bonded to 5 N, and to C of the species; its sort is unchecked against measurements", "r²SCAN": 0.12, "RPBE": 0.06, "PBEsol": 0.03}, {"member": "TiN(111), with a full layer of O in the places of the next N, and H on one O in three", "note": "2p3/2 of surface Ti bonded to 3 O and 3 N, and to C of the species; its sort is unchecked against measurements", "r²SCAN": 0.23, "RPBE": 0.21, "PBEsol": 0.2}, {"member": "hydroxylated α-Al₂O₃(0001), with 15.3 bridging OH per nm²", "note": "1s of surface O bonded to H and 2 Al, and to C of the species; its sort is unchecked against measurements", "r²SCAN": 2.93, "HSE06": 2.97, "PBEsol": 2.84}, {"member": "hydroxylated monoclinic HfO₂(-111), with 2.3 terminal OH and 2.3 bridging OH per nm²", "note": "4f7/2 of surface Hf bonded to 5 O, and to C of the species; its sort is unchecked against measurements", "r²SCAN": -0.05, "HSE06": -0.04, "PBEsol": -0.04}], "agreement": {"margin": 0.1, "all methods": {"on_each_member's_sign": {"agree": 5, "disagree": 0, "too_close_to_tell": 4}, "on_each_pair's_order": {"agree": 26, "disagree": 0, "too_close_to_tell": 10}}, "PBEsol against r²SCAN": {"on_each_member's_sign": {"agree": 5, "disagree": 0, "too_close_to_tell": 4}, "on_each_pair's_order": {"agree": 26, "disagree": 0, "too_close_to_tell": 10}, "mean_difference": -0.0311, "mean_absolute_difference_as_percent_of_the_mean_size": 8.1, "mean_absolute_difference_in_changes_between_members_as_percent_of_their_mean_size": 5.8}, "RPBE against r²SCAN": {"on_each_member's_sign": {"agree": 4, "disagree": 0, "too_close_to_tell": 3}, "on_each_pair's_order": {"agree": 13, "disagree": 0, "too_close_to_tell": 8}, "mean_difference": -0.0186, "mean_absolute_difference_as_percent_of_the_mean_size": 12.4, "mean_absolute_difference_in_changes_between_members_as_percent_of_their_mean_size": 12.8}, "HSE06 against r²SCAN": {"on_each_member's_sign": {"agree": 1, "disagree": 0, "too_close_to_tell": 1}, "on_each_pair's_order": {"agree": 1, "disagree": 0}, "mean_difference": 0.025, "mean_absolute_difference_as_percent_of_the_mean_size": 1.7, "mean_absolute_difference_in_changes_between_members_as_percent_of_their_mean_size": 1.0}}}, {"quantity": "C 1s binding energy from the clean face's vacuum level, in eV", "methods_and_checks": ["Plane-wave PAW DFT in VASP 6.6.1, as the difference of total energies with and without a core hole, corrected on a surface for the hole's periodic images. Each functional takes the same structure, which r²SCAN+rVV10 in our DFT code relaxed, mostly from a learned potential's proposal. Each element's binding energies are tied to one measured line, so the functionals' agreement on their size shows little, and it's their changes between members that test them. The runs have a frozen core, and on our test molecules r²SCAN's 2p shifts of Al, Si, P and S were on average 6 to 7% larger than all-electron PySCF's, by up to 0.6 eV, and some metals' were off by as large a share or more. A small shift whose initial- and final-state parts nearly cancel can be off by a larger one. A member with unlike atoms of an element gives the sort that its note names. Unless the quantity names an element, that atom can be of another element from one member to the next, as the one that binds comes first. Outside metals each face has its own zero, its vacuum level, so a change of binding energy between faces includes that of their potentials, and spectra wouldn't show it as it stands. Members can differ in their site and coverage, and their own records have the known errors."], "members": [{"member": "hydroxylated α-Al₂O₃(0001), with 15.3 bridging OH per nm²", "note": "1s of C in CF2, bonded to 2 F, and to O of the surface; its sort is unchecked against measurements", "r²SCAN": 293.1, "HSE06": 293.33, "PBEsol": 293.08}, {"member": "hydroxylated monoclinic HfO₂(-111), with 2.3 terminal OH and 2.3 bridging OH per nm²", "note": "1s of C in CF2, bonded to 2 F, and to O and Hf of the surface; its sort is unchecked against measurements", "r²SCAN": 293.76, "HSE06": 293.98, "PBEsol": 293.74}], "agreement": {"margin": 0.1, "all methods": {"on_each_member's_sign": {"agree": 2, "disagree": 0}, "on_each_pair's_order": {"agree": 1, "disagree": 0}}, "HSE06 against r²SCAN": {"on_each_member's_sign": {"agree": 2, "disagree": 0}, "on_each_pair's_order": {"agree": 1, "disagree": 0}, "mean_difference": 0.225, "mean_absolute_difference_as_percent_of_the_mean_size": 0.1, "mean_absolute_difference_in_changes_between_members_as_percent_of_their_mean_size": 1.5}, "PBEsol against r²SCAN": {"on_each_member's_sign": {"agree": 2, "disagree": 0}, "on_each_pair's_order": {"agree": 1, "disagree": 0}, "mean_difference": -0.02, "mean_absolute_difference_as_percent_of_the_mean_size": 0.0, "mean_absolute_difference_in_changes_between_members_as_percent_of_their_mean_size": 0.0}}}, {"quantity": "F 1s binding energy from the clean face's vacuum level, in eV", "methods_and_checks": ["Plane-wave PAW DFT in VASP 6.6.1, as the difference of total energies with and without a core hole, corrected on a surface for the hole's periodic images. Each functional takes the same structure, which r²SCAN+rVV10 in our DFT code relaxed, mostly from a learned potential's proposal. Each element's binding energies are tied to one measured line, so the functionals' agreement on their size shows little, and it's their changes between members that test them. The runs have a frozen core, and on our test molecules r²SCAN's 2p shifts of Al, Si, P and S were on average 6 to 7% larger than all-electron PySCF's, by up to 0.6 eV, and some metals' were off by as large a share or more. A small shift whose initial- and final-state parts nearly cancel can be off by a larger one. A member with unlike atoms of an element gives the sort that its note names. Unless the quantity names an element, that atom can be of another element from one member to the next, as the one that binds comes first. Outside metals each face has its own zero, its vacuum level, so a change of binding energy between faces includes that of their potentials, and spectra wouldn't show it as it stands. Members can differ in their site and coverage, and their own records have the known errors."], "members": [{"member": "hydroxylated α-Al₂O₃(0001), with 15.3 bridging OH per nm²", "note": "1s of F in CF2, bonded to C; its sort is unchecked against measurements", "r²SCAN": 690.62, "HSE06": 690.54, "PBEsol": 690.66}, {"member": "hydroxylated monoclinic HfO₂(-111), with 2.3 terminal OH and 2.3 bridging OH per nm²", "note": "1s of F in CF2, bonded to C, and to Hf of the surface; its sort is unchecked against measurements", "r²SCAN": 690.9, "HSE06": 690.86, "PBEsol": 690.93}], "agreement": {"margin": 0.1, "all methods": {"on_each_member's_sign": {"agree": 2, "disagree": 0}, "on_each_pair's_order": {"agree": 1, "disagree": 0}}, "HSE06 against r²SCAN": {"on_each_member's_sign": {"agree": 2, "disagree": 0}, "on_each_pair's_order": {"agree": 1, "disagree": 0}, "mean_difference": -0.06, "mean_absolute_difference_as_percent_of_the_mean_size": 0.0, "mean_absolute_difference_in_changes_between_members_as_percent_of_their_mean_size": 14.3}, "PBEsol against r²SCAN": {"on_each_member's_sign": {"agree": 2, "disagree": 0}, "on_each_pair's_order": {"agree": 1, "disagree": 0}, "mean_difference": 0.035, "mean_absolute_difference_as_percent_of_the_mean_size": 0.0, "mean_absolute_difference_in_changes_between_members_as_percent_of_their_mean_size": 3.6}}}]}